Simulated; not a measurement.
{"formula": "Mg3Au12In", "space_group": "P4/mmm", "property": "plasma frequency and Fermi velocity", "method": {"name": "r²SCAN", "program": "The DFT code and BoltzTraP2 26.3.1", "known_error": "In our tests on 28 metals, its plasma frequencies missed the measured ones by 13% in the median and were mostly too high, most of all in the magnets Fe and FeSn, at 1.7 and 2.6 times the measured."}, "notes": ["BoltzTraP2 interpolated the bands from 3168 irreducible k-points. The sums over the Fermi surface are at 300 K, without spin–orbit coupling. The plasma frequency is Drude's, unscreened. All electrons are taken to have one mean free path λ, which isn't calculated. Correlations that make electrons heavier are left out."], "values": {"plasma_frequency_eV": 7.03, "rms_fermi_velocity_1e5_m_per_s": 10.6, "resistivity_times_mean_free_path_1e-16_ohm_m2": 10.9, "lowest_plasma_frequency_eV": 6.49, "highest_plasma_frequency_eV": 7.29, "resistivity_times_mean_free_path_along_best_axis_1e-16_ohm_m2": 10.3, "resistivity_times_mean_free_path_along_worst_axis_1e-16_ohm_m2": 12.4}, "structure": {"cell": {"a": 4.132, "c": 16.486}, "sites": [["Mg", "1a", 0, 0, 0], ["Mg", "2g", 0, 0, 0.2467], ["Au", "1c", 0.5, 0.5, 0], ["Au", "1d", 0.5, 0.5, 0.5], ["Au", "2h", 0.5, 0.5, 0.246], ["Au", "4i", 0, 0.5, 0.123], ["Au", "4i", 0, 0.5, 0.369], ["In", "1b", 0, 0, 0.5]], "relaxed_in": "r²SCAN", "starting_structure": "a calculated one from the Alexandria database"}, "ground_state": {"method": "r²SCAN", "program": "dft", "energy_above_hull_meV_per_atom": 24, "magnetic_order": "none"}, "notes_on_the_results": {"notes": ["The plasma frequency is 7.29 eV in the ab plane and 6.49 along c, with a root mean square of 7.03. On their own k-mesh, these sums have 0.30 states per eV and atom at the Fermi level.", "The resistivity times λ is 10.3 × 10⁻¹⁶ Ω m² in the ab plane and 12.4 along c, with a harmonic mean of 10.9."]}, "run_times": {"this_property": ["r²SCAN single point with band energies, 17 runs (16 atoms, 196 k-points): from 12 s (bands at 40 k-points) to 77 s (bands at 320 k-points) on 16 vCPUs, summing to 11 min.", "BoltzTraP2, band interpolation and Boltzmann transport, 5 runs (16 atoms, 10 bands): from 10 s (40 irreducible k-points) to 23 s (1,224 irreducible k-points) on 4 vCPUs (AMD EPYC), summing to 78 s.", "BoltzTraP2, band interpolation and Boltzmann transport (16 atoms, 10 bands, 3,168 irreducible k-points): 71 s on 32 vCPUs (AMD EPYC).", "Together these used 3.5 vCPU-hours."]}}